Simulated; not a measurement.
{"formula": "Ca5Bi3F", "space_group": "I4/mcm", "property": "point defect", "of": {"defect": "O on F's site"}, "method": {"name": "r²SCAN+rVV10 supercell at one k-point, searched from several starting structures in PBEsol, relaxed in VASP, given its energies by single points in our DFT code, corrected for its size, and set against HSE06's band edges", "program": "VASP 6.6.1 for the supercells' structures, with our DFT code for their energies, our DFT code for the band edges and the permittivity, and pydefect 0.10.1 for the correction", "known_error": "Twenty-four acceptors' levels were 0.26 eV from measured ones on average, and mostly too deep; formation energies were 0.5 eV off for Schottky and Frenkel pairs, nearly all in halides, and a like calculation of neutral oxygen vacancies was 0.8 eV off. All those tests but the oxygen vacancies' had VASP's energies for the supercells, and not our DFT code's. The cells weren't relaxed again in our DFT code, which would usually change the energies only slightly."}, "notes": ["Charges from +1 to −1 were calculated, in a supercell of 72 atoms whose images lie 12.2 Å apart. There, at one mean-value k-point, away from Γ, VASP relaxed eight defect structures with PBEsol, and then, with r²SCAN+rVV10, the best at each charge that the defect held. A relaxation stops, often at its first step in the second functional, once it is predicted to gain under 4 meV more in the first or 8 meV in the second, and that gain is counted. One that runs out of steps may have up to 50 meV left. The size correction (after Kumagai and Oba) uses a static permittivity of 18 to 25 by axis, from our DFT code's perturbation theory with r²SCAN. That functional gives this crystal a direct gap of only 0.48 eV, so the permittivity is a rough one, from a coarse k-mesh that avoids the points of high symmetry.", "Only the nearest neighbours are listed, so longer bonds may be left out.", "The remaining notes are on the crystal's structure and ground state.", "Without spin–orbit coupling, the gap in r²SCAN+rVV10 of a compound of Pb, Bi or Po can be far wider than the real one, as it is in PbTe and Bi₂Te₃.", "With spin–orbit coupling a gap in r²SCAN+rVV10 is usually too narrow, so it needn't be nearer the real one than the gap without."], "structure": {"cell": {"a": 8.601, "c": 13.937}, "sites": [["Ca", "4c", 0, 0, 0], ["Ca", "16l", 0.1466, 0.6466, 0.1421], ["Bi", "4a", 0, 0, 0.25], ["Bi", "8h", 0.3429, 0.8429, 0], ["F", "4b", 0, 0.5, 0.25]], "relaxed_in": "r²SCAN+rVV10", "starting_structure": "a guess, made by putting other elements into another crystal's structure, and relaxing or resizing it with learned potentials"}, "values": {"host_band_gap_eV": 0.42, "stable_charges": [0, -1], "transition_levels": [{"charges": "0/-1", "above_valence_band_eV": 0.01, "below_conduction_band_eV": 0.42, "kind": "shallow acceptor"}], "formation_energy_with_fermi_level_at_valence_band_top_eV": {"0": 0.08, "-1": 0.09}, "formation_energy_with_fermi_level_in_mid_gap_eV": -0.12, "growth_for_these_energies": {"favours_the_defect": "most", "chemical_potentials_from_elements_at_0_K_eV": {"O": -5.34, "F": -5.7}, "in_equilibrium_with": ["solid Ca₅Bi₄ from our own calculations", "solid Ca₂BiF₂ from Alexandria", "solid Ca₄Bi₂O from the Materials Project"]}}, "ground_state": {"method": "r²SCAN+rVV10", "program": "our DFT code", "energy_above_hull_meV_per_atom": 0, "magnetic_order": "none"}, "notes_on_the_results": {"notes": ["Aligned by the mean electrostatic potential, HSE06's valence-band top lies 0.10 eV below r²SCAN+rVV10's, and its conduction-band bottom 0.09 eV below r²SCAN+rVV10's, whose gap is 0.41 eV with the supercell's settings. Spin–orbit coupling is left out, and may narrow that gap by up to about 1 eV. Unless it is said below, a deep level stays put while those edges move, so its depth changes by that edge's shift.", "The formation energies and levels are from single points in our DFT code with r²SCAN+rVV10, at the same k-point, on the structures that VASP relaxed: the perfect cell's and the defect's at a charge of −1. The elements' energies are our DFT code's too, as the chemical potentials are. The structures, the spins, the orbitals that decide which states count and the band masses are VASP's. So are r²SCAN's own gap and band edges above.", "The level (0/−1) is shallow: no deeper state of its hole was found by a search that began in PBEsol, and a hydrogen-like model with a calculated band mass of 0.29 free-electron masses binds it by under 0.01 eV.", "At a charge of −1, it has 4 Ca at 2.21 Å, where F had 4 Ca at 2.33 Å.", "F₂ and O₂ are taken as no richer than at 1000 K and 1 bar, and all else is at 0 K. With the Fermi level less than 0.34 eV below the conduction-band bottom its energy is below zero, so it would form until it had pushed the Fermi level back."]}, "run_times": {"this_property": ["Our DFT code, r²SCAN single point, 2 runs (18 atoms): 12 s (16 k-points) and 19 s (75 k-points) on 4 vCPUs (AMD EPYC).", "Our DFT code, r²SCAN single point with band energies (18 atoms, 75 k-points, bands at 49 k-points): 19 s on 16 vCPUs (AMD EPYC).", "Our DFT code, r²SCAN single point with band energies (18 atoms, 75 k-points, bands at 3 k-points): 18 s on 4 vCPUs (AMD EPYC).", "Our DFT code, HSE06 single point with band energies (18 atoms, 32 k-points, bands at 1 k-point): 2.6 min on 16 vCPUs (AMD EPYC).", "Our DFT code, r²SCAN single point with band energies (18 atoms, 75 k-points, bands at 4 k-points): 16 s on 4 vCPUs (AMD EPYC).", "Our DFT code, r²SCAN DFPT permittivity and Born charges with their ground state (18 atoms, 16 k-points): 2.9 min on 16 vCPUs (AMD EPYC).", "Our DFT code, r²SCAN DFPT Γ-point phonons with their ground state (18 atoms, 16 k-points): 18 min on 16 vCPUs (AMD EPYC).", "pydefect, finite-size charge corrections, 8 runs: 2 to 3 s each on 4 vCPUs (AMD EPYC), summing to 19 s.", "Our DFT code, r²SCAN+rVV10 single point, 2 runs (72 atoms, 1 k-point): 2.0 min (charged cell) and 2.7 min on 4 vCPUs (Intel Xeon).", "Our DFT code, r²SCAN+rVV10 single point with band energies (18 atoms, 75 k-points, bands at 4 k-points): 39 s on 4 vCPUs (Intel Xeon).", "Its runs, timed or not, include those on the perfect crystal, and any on an element, but not those behind its hull of competing phases."]}}